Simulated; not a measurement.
{"formula": "Co2PaUO8", "space_group": "I-4m2", "property": "magnetic ground state among collinear orders", "method": {"name": "r²SCAN+U (U = 2.3 eV on Co and 1 eV on uranium)", "program": "dft", "known_error": "On oxides and halides with a U in our tests, it told rightly whether a magnet has a net moment or is an antiferromagnet in 158 of 184, missed measured ordered moments by 0.3 μB on average, and gave an order to 10 of 11 that really have none."}, "notes": ["The moments are spins alone, and a site's is that within a sphere whose radius is about 0.4 of its atom's shortest bond.", "A label such as Co1 counts that element's sites, in the structure's order.", "The values with spin–orbit coupling rest on a further run, with no atom moved and the spins started along c. All the others leave it out.", "Few compounds of Pa have been made, so a missing competing phase is likelier than usual.", "In our tests on oxides, the gap in r²SCAN with a U missed measured ones by 0.5 eV on average, and was about as often too wide as too narrow."], "caution": "Some of these results are doubtful; see the notes after them.", "values": {"magnetic_order": "ferrimagnetic", "kind_of_order_is_decided_in_this_method": true, "net_moment_μB_per_formula_unit": 1.0, "magnetisation_T": 0.074, "site_moments_μB": {"Co1": -2.46, "Co2": 2.84, "Pa": 0.08, "U": -0.13, "O2": 0.16}, "with_spin_orbit": {"sizes_of_spin_moments_μB": {"Co": {"from": 2.46, "to": 2.83}, "O": {"from": 0.02, "to": 0.16}}, "net_spin_moment_μB_per_formula_unit": 1.0}, "without_it_on_the_same_k_points": {"sizes_of_spin_moments_μB": {"Co": {"from": 2.46, "to": 2.84}, "O": {"from": 0.01, "to": 0.16}}, "net_spin_moment_μB_per_formula_unit": 1.0}, "list_of_orders": [{"order": "the ground state's order (spins opposed in all of the Co1–Co2 pairs at 3.80 Å and none of the Co1–Co1 pairs at 5.90 Å)", "energy_meV_per_magnetic_atom": -6.3}, {"order": "spins opposed in 1/4 of the Co1–Co2 pairs at 3.80 Å and half of the Co1–Co1 pairs at 5.90 Å", "energy_meV_per_magnetic_atom": -5.3}, {"order": "spins opposed in half of the Co1–Co2 pairs at 3.80 Å and none of the Co1–Co1 pairs at 5.90 Å", "energy_meV_per_magnetic_atom": -2.6}, {"order": "parallel spins", "energy_meV_per_magnetic_atom": 0}]}, "structure": {"cell": {"a": 6.794, "c": 6.834}, "sites": [["Co", "2a", 0, 0, 0], ["Co", "2c", 0, 0.5, 0.25], ["Pa", "2b", 0, 0, 0.5], ["U", "2d", 0, 0.5, 0.75], ["O", "8i", 0.2005, 0, 0.2021], ["O", "8i", 0.3121, 0, 0.5562]], "relaxed_in": "r²SCAN+U (U = 2.3 eV on Co and 1 eV on uranium)", "starting_structure": "a calculated one from the Alexandria database"}, "ground_state": {"method": "r²SCAN+U", "program": "dft", "energy_above_hull_meV_per_atom": 101}, "notes_on_the_results": {"notes": ["By their coarse meshes of k-points, the list's energies can be several meV off.", "Spins are opposed in all of the Co1–Co2 pairs at 3.80 Å.", "This is the lowest state found from eight collinear starts. The list's distances and energies, per Co, are from rougher runs with fewer k-points, on the structure relaxed from parallel spins. With the full k-points, and relaxed only where that promised a gain, this state lies 6.3 meV per Co below parallel spins. Relaxing this order promised next to no gain, so its structure is the one to which the parallel start relaxed. The list leaves out further states, from −2.2 up.", "The electrons with a U may settle in several states, and this is the lowest that a search found in this cell."]}}